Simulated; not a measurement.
{"formula": "MgIn8Ga2", "space_group": "Cmmm", "property": "Bader charges", "method": {"name": "r²SCAN, with Bader's analysis of the density", "program": "our DFT code", "known_error": "In our tests on over 100 crystals, our DFT code's and VASP's mean charges of an element differed by 0.01 e in the median, and by about 0.3 e at most, in perchlorates, where our DFT code's match a calculation with all the electrons."}, "notes": ["Sites are numbered by element in the order of the structure's list, and are given only where an element's atoms differ by 0.05 e or more.", "A Bader charge is not an oxidation state: in a salt it's usually smaller, and in an alloy it also counts how the atoms share the space.", "Our own script averages the atoms' charges, and gives any maximum of the density on a bond between two like atoms of a non-metal or metalloid to those atoms.", "Electrons between the atoms, as in an electride, count as an atom's unless the density has a maximum there."], "values": {"mean_charges_e": {"Mg": 1.39, "In": -0.12, "Ga": -0.21}, "charges_of_unlike_sites_e": {"In1": -0.09, "In2": -0.06, "In3": -0.17}, "mean_basin_volumes_Å3": {"Mg": 9.3, "In": 27.8, "Ga": 20.8}}, "structure": {"cell": {"a": 9.538, "b": 13.24, "c": 4.323}, "sites": [["Mg", "2a", 0, 0, 0], ["In", "4g", 0.3292, 0, 0], ["In", "4i", 0, 0.2461, 0], ["In", "8q", 0.1841, 0.1392, 0.5], ["Ga", "4j", 0, 0.3897, 0.5]], "relaxed_in": "r²SCAN", "starting_structure": "a calculated one from the Alexandria database"}, "ground_state": {"method": "r²SCAN", "program": "our DFT code", "energy_above_hull_meV_per_atom": 89, "magnetic_order": "none"}, "run_times": {"this_property": ["Our DFT code, r²SCAN single point with Bader charges (11 atoms, 336 k-points): 46 s on 4 vCPUs (Intel Xeon)."]}}